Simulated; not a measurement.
{"formula": "Sc2O3", "space_group": "Ia-3", "property": "relaxed structure and ground state", "method": {"name": "r²SCAN", "program": "ABINIT 10.8.3", "in_general": "The crystal is relaxed with density functional theory in ABINIT, a plane-wave PAW code, using r²SCAN, a meta-GGA functional, with spin. DFT starts from a learned potential's guess (PET-MAD or PET-OMat) where that lies near the starting structure, and from the starting structure too where the guess goes far. A few collinear magnetic orders are tried wherever a moment survives, and the relaxation keeps the starting symmetry unless such an order lowers it. All this is at 0 K, for perfectly ordered crystals, without zero-point energy, spin–orbit coupling, a Hubbard U or long-range dispersion forces. ABINIT's PAW files are the JTH set, which was made with PBE.", "caveats": ["With this program's PAW files, the formation energies of some oxides, nitrides and fluorides lay 0.04 to 0.07 eV per atom from another program's in tests."]}, "structure": {"cell": {"a": 9.848}, "sites": [["Sc", "8a", 0, 0, 0], ["Sc", "24d", 0.2859, 0, 0.25], ["O", "48e", 0.0955, 0.1415, 0.6312]], "relaxed_in": "r²SCAN", "starting_structure": "a measured one from the Crystallography Open Database", "before_relaxation": {"space_group": "Ia-3", "cell": {"a": 9.835}, "sites": [["Sc", "8a", 0, 0, 0], ["Sc", "24d", 0.2849, 0, 0.25], ["O", "48e", 0.0954, 0.1412, 0.6313]]}}, "values": {"volume_Å3_per_atom": 11.94, "density_g_per_cm3": 3.84, "formation_energy_eV_per_atom": -3.848, "band_gap_eV": 4.43, "least_direct_gap_eV": 4.43, "magnetic_order": "none"}, "measured": ["Measured at an unlisted temperature: a = 9.835 Å (Crystal Growth & Design, 2010; COD 4501808). The relaxed volume is 0.4% larger. In the measured cell, the relaxed fractional coordinates put every atom within 0.01 Å of its measured place."], "notes_on_the_results": {"notes": ["Relaxed Sc₂O₃: space group Ia-3, 40 atoms in the primitive cell, 11.94 Å³ per atom, 3.84 g/cm³", "Neighbours: Sc1 has 6 O at 2.12 Å [ScO₆ octahedron, angles 81 to 99°]. Sc2 has 6 O (2 at 2.09, 2 at 2.12 and 2 at 2.16 Å). O has 4 Sc (1 at 2.09, 2 at 2.12 and 1 at 2.16 Å). The shortest Sc–Sc distance is 3.24 Å.", "Formation energy: −3.848 eV per atom, from hcp Sc (space group P6_3/mmc, ferromagnetic in r²SCAN, unlike the real metal; the moments lower it by about 40 meV per atom) and O₂ molecules.", "Magnetism: no moments survive from a start with parallel spins.", "Band gap (r²SCAN): 4.43 eV, direct, at Γ."]}, "run_times": {"this_calculation": ["The learned potential PET-MAD, first guess at the structure, which DFT may not use (40 atoms): 12 s on 4 vCPUs (AMD EPYC).", "ABINIT, r²SCAN single point, 2 runs (40 atoms): 9.9 min (4×4×4 k-mesh) and 12 min (3×3×3 k-mesh, spin-polarised, light settings) on 16 vCPUs (AMD EPYC).", "The learned potential PET-OMat, finite-difference Hessian to precondition DFT's relaxation (40 atoms): 13 s on 4 vCPUs (AMD EPYC).", "ABINIT, r²SCAN relaxation (40 atoms, 3×3×3 k-mesh, 2 steps): 9.6 min on 16 vCPUs (AMD EPYC).", "ABINIT, r²SCAN single point with band energies (40 atoms, 3×3×3 k-mesh, bands at 27 k-points): 23 min on 16 vCPUs (AMD EPYC).", "Together these used 15 vCPU-hours."]}}